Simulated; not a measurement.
{"formula": "CuSnTeO6", "space_group": "C2/c", "property": "altermagnetism and spin splitting", "method": {"name": "r²SCAN+U (U = 3 eV on Cu)", "program": "dft", "known_error": "Its classing of a given order agreed with a second analysis for all 137 antiferromagnets in our tests, so it is as sure as the calculated order and structure."}, "notes": ["In the calculated order, spins are opposed in all of the Cu–Cu pairs at 4.49 Å and in none at 5.11 Å. The real crystal's pattern can be another.", "The values leave out spin–orbit coupling.", "The remaining notes are on the crystal's structure and ground state.", "In our tests on ten oxides and oxychlorides of divalent Cu, the gap in r²SCAN with a U missed measured ones by 0.4 eV on average, and was from 1.0 too narrow to 0.4 too wide.", "r²SCAN+U can choose the wrong magnetic order, or give one to a crystal that really has none.", "With a U, an order of the d orbitals can distort a crystal far more than it really does."], "structure": {"cell": {"a": 5.113, "b": 9.228, "c": 8.987, "beta": 90.02}, "sites": [["Cu", "4a", 0, 0, 0], ["Sn", "4e", 0, 0.3091, 0.25], ["Te", "4e", 0, 0.638, 0.25], ["O", "8f", 0.1552, 0.4844, 0.1336], ["O", "8f", 0.1644, 0.2142, 0.6345], ["O", "8f", 0.1836, 0.1451, 0.1267]], "relaxed_in": "r²SCAN+U (U = 3 eV on Cu)", "starting_structure": "a calculated one from the Alexandria database"}, "values": {"is_altermagnet": false, "largest_spin_moment_within_a_sphere_μB": 0.76, "best_other_order_less_best_altermagnet_meV_per_magnetic_atom": -0.6}, "ground_state": {"method": "r²SCAN+U", "program": "dft", "energy_above_hull_meV_per_atom": 78, "magnetic_order": "antiferromagnetic"}, "notes_on_the_results": {"notes": ["It isn't an altermagnet, since a translation takes one spin's atoms to the other's, which makes the two spins' bands the same at every k-point. Of the orders that were searched, the best altermagnet lies 0.6 meV per Cu higher. That compares the best order of each sort on the structure and k-points of the search's rougher runs, and so leaves out what each gains by relaxing.", "The remaining notes are on the crystal's structure and ground state.", "The crystal's relaxation began in space group P-31c with 18 atoms in the primitive cell, and didn't keep that symmetry."]}}